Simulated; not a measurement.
{"formula": "La2HfO5", "space_group": "C2/c", "property": "spin–orbit splittings at the band edges", "method": {"name": "r²SCAN with spin–orbit coupling", "program": "dft", "known_error": "In our tests on 11 semiconductors with no atom heavier than tellurium, r²SCAN's split-off energies were typically 5% under the measured ones (in Carrier and Wei, arXiv:cond-mat/0403409), while its gaps are usually too narrow, and its spin splittings have had only one test against measurement (Sakano et al., arXiv:1205.3005)."}, "notes": ["The bands, and so the gap, were made self-consistent with spin–orbit coupling, with no atom moved.", "The crystal has an inversion, which with time reversal keeps every level twofold, so no band's spins are split.", "Coordinates of k are in the reciprocal axes of the conventional cell.", "The remaining notes are on the crystal's structure and ground state.", "The gap in r²SCAN is typically 20 to 30% too narrow, by our tests."], "caution": "The crystal's structure or ground state is in some doubt; see the notes after the results.", "structure": {"cell": {"a": 11.718, "b": 5.624, "c": 7.889, "beta": 110.5}, "sites": [["La", "8f", 0.1712, 0.4739, 0.3325], ["Hf", "4a", 0, 0, 0], ["O", "4e", 0, 0.1319, 0.25], ["O", "8f", 0.1367, 0.2475, 0.0347], ["O", "8f", 0.1473, 0.2409, 0.6031]], "relaxed_in": "r²SCAN", "starting_structure": "a calculated one from the Alexandria database"}, "values": {"r²SCAN_gap_without_the_coupling_eV": 3.8, "r²SCAN_gap_with_the_coupling_eV": 3.8, "valence_top_at": "near k = (0.25, 0, 0.29)", "conduction_bottom_at": "Γ", "valence_spin_splitting_meV": 0, "valence_spin_splitting_coefficient_α_eV_Å": 0, "conduction_spin_splitting_meV": 0, "conduction_spin_splitting_coefficient_α_eV_Å": 0}, "ground_state": {"method": "r²SCAN", "program": "dft", "energy_above_hull_meV_per_atom": 49, "magnetic_order": "none"}, "notes_on_the_results": {"notes": ["Without the coupling, neither edge is a threefold level that lies clear of the other bands, so no split-off energy is given.", "The remaining notes are on the crystal's structure and ground state.", "Another structure of this formula, one from the Materials Project in space group Pnma, lies 22 meV per atom below the crystal."]}, "run_times": {"this_property": ["r²SCAN+SOC single point with band energies (16 atoms, 45 k-points, with a search for the band edges over many further k-points): 20 s on 16 vCPUs (AMD EPYC)."]}}